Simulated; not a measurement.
{"formula": "C2H6N3O4PS", "space_group": "Cc", "property": "effective masses", "method": {"name": "r²SCAN+rVV10 without spin–orbit coupling or phonons, as the bare bands' conductivity masses, averaged over each edge's carriers at 300 K", "program": "The DFT code and BoltzTraP2 26.3.1"}, "notes": ["A carrier's mass is the harmonic mean over directions.", "The distance to the next band is the least at one k-point, among the states within 0.1 eV of the edge.", "Values are capped at 50 mₑ. A heavier mass is only rough, and the interpolation's noise can make it far too light.", "Coordinates of k are in the reciprocal axes of the conventional cell.", "The remaining notes are on the crystal's structure and ground state.", "In a crystal of molecules, the gap in r²SCAN+rVV10 was typically 35 to 45% narrower than by G₀W₀ in our tests."], "caution": "Some of these results are doubtful; see the notes after them.", "structure": {"cell": {"a": 4.378, "b": 21.835, "c": 7.446, "beta": 95.41}, "sites": [["C", "4a", 0, 0.1304, 0], ["C", "4a", 0.0764, 0.2389, 0.0484], ["H", "4a", 0.0105, 0.1014, 0.5432], ["H", "4a", 0.0513, 0.0604, 0.8309], ["H", "4a", 0.1274, 0.2874, 0.0408], ["H", "4a", 0.3132, 0.3703, 0.7559], ["H", "4a", 0.3559, 0.4587, 0.5196], ["H", "4a", 0.4189, 0.0216, 0.2331], ["P", "4a", 0.4742, 0.0638, 0.5011], ["O", "4a", 0.1209, 0.4892, 0.1083], ["O", "4a", 0.2078, 0.3875, 0.9592], ["O", "4a", 0.225, 0.093, 0.6121], ["O", "4a", 0.2876, 0.0429, 0.3212], ["N", "4a", 0.4023, 0.3463, 0.6512], ["N", "4a", 0.4448, 0.2853, 0.6788], ["N", "4a", 0.4739, 0.4269, 0.4496], ["S", "4a", 0.163, 0.1884, 0.8803]], "relaxed_in": "r²SCAN+rVV10", "starting_structure": "a measured one from the Crystallography Open Database"}, "values": {"electron_mass_mₑ": 4.6, "electron_masses_by_direction_mₑ": {"at 25° from [101]": 2.0, "at 4° from [10−1]": 7.3, "along b": "over 50"}, "electron_density_of_states_mass_mₑ": 6.3, "effective_density_of_conduction_states_at_300_K_per_cm3": 4e+20, "conduction_bottom_at": "Γ", "distance_to_the_next_conduction_band_eV": 0.17, "hole_mass_mₑ": 12, "hole_masses_by_direction_mₑ": {"at 4° from a": 6.0, "along b": 20, "at 4° from the normal to the ab plane": 31}, "hole_density_of_states_mass_mₑ": 13, "effective_density_of_valence_states_at_300_K_per_cm3": 1.2e+21, "valence_top_at": "near k = (0.1, 1, 0.35)", "distance_to_the_next_valence_band_eV": 0.0}, "ground_state": {"method": "r²SCAN+rVV10", "program": "dft", "energy_above_hull_meV_per_atom": 142, "magnetic_order": "none"}, "notes_on_the_results": {"notes": ["Electrons, whose edge lies at Γ: 1.96 mₑ at 25° from [101], 7.27 at 4° from [10−1] and 3200 along b, with a harmonic mean of 4.63. Their density-of-states mass, with all bands and valleys, is 6.32 mₑ. At the edge's own wavevector, the next band lies 0.53 eV higher. Among the states within 0.1 eV of the edge, that vertical distance falls to about 0.17 eV.", "HSE06 puts the conduction bottom at zone-boundary point k = (0, 1, 0), so the electrons' masses may differ from these."], "on_the_method": {"known_error": "We have no test on crystals of molecules or on bands as narrow as its electrons' and holes', whose masses depend strongly on the functional, and whose real carriers often hop as small polarons."}}, "run_times": {"this_property": ["r²SCAN+rVV10 single point with band energies, 6 runs (34 atoms, 36 k-points): from 8 s (bands at 2 k-points) to 33 s (bands at 320 k-points) on 16 vCPUs (AMD EPYC), summing to 2.1 min.", "BoltzTraP2, band interpolation and Boltzmann transport (34 atoms, 4 bands, 460 irreducible k-points): 4 s on 4 vCPUs (AMD EPYC).", "Together these used 33 vCPU-minutes."]}}